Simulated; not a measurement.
{"formula": "Gd2Ge2O7", "space_group": "C2/m", "property": "dielectric response", "method": {"name": "r²SCAN finite displacements for the vibrations and the Born charges, by forces and Berry phases, and HSE06 perturbation theory for the electronic permittivity, at 0 K, in its magnetic order", "program": "dft", "known_error": "In our tests of this method on magnetic insulators in which HSE06 gave a value, most of them with a U, the electronic permittivity was typically 5% from the measured one (12 crystals, whose mean errors reached 10%), and the static one typically 7% (15, many measured at room temperature, whose mean errors reached 21%)."}, "notes": ["Perturbation theory here doesn't take r²SCAN with spin, so the electronic permittivity is HSE06's, on the same structure.", "The indices and the reflectance, at normal incidence, hold well below the gap and above the vibrations, and the polarisability is by Clausius and Mossotti's relation. A single permittivity is a mean over directions, and the single index and the reflectance follow from the mean electronic permittivity. The principal indices are listed lowest first, and the birefringence is their spread.", "Tensors have x along a and y in the plane of a and b, and a Born tensor is that of the atom at its site's listed position, with a row for each direction of the field. An element's sites are numbered in the structure's order.", "The listed frequencies are harmonic, at Γ and transverse, with each degenerate set given once. Stability away from Γ wasn't calculated.", "The remaining notes are on the crystal's structure and ground state.", "The gap in r²SCAN is typically 20 to 30% too narrow, by our tests.", "r²SCAN can choose the wrong magnetic order, or give one to a crystal that really has none."], "caution": "The crystal's structure or ground state is in some doubt; see the notes after the results.", "structure": {"cell": {"a": 7.114, "b": 9.245, "c": 4.968, "beta": 101.85}, "sites": [["Gd", "4g", 0, 0.3043, 0], ["Ge", "4i", 0.2268, 0, 0.4124], ["O", "2c", 0, 0, 0.5], ["O", "4i", 0.3937, 0, 0.7232], ["O", "8j", 0.2405, 0.1559, 0.2171]], "relaxed_in": "r²SCAN", "starting_structure": "a calculated one from the Alexandria database"}, "values": {"static_permittivity": 13.8, "electronic_permittivity": 3.21, "ionic_permittivity": 10.6, "refractive_index": 1.79, "principal_refractive_indices": [1.763, 1.793, 1.817], "birefringence": 0.053, "reflectance_below_the_gap": 0.08, "electronic_polarisability_Å3_per_formula_unit": 16.2, "static_permittivity_tensor": [[11.2, 0, 0.5], [0, 19.1, 0], [0.5, 0, 11.0]], "electronic_permittivity_tensor": [[3.29, 0, 0.04], [0, 3.21, 0], [0.04, 0, 3.12]], "born_charges_e": [{"site": "Gd", "mean": 3.88, "tensor": [[4.21, 0, 0.16], [0, 4.0, 0], [0.19, 0, 3.44]]}, {"site": "Ge", "mean": 3.6, "tensor": [[3.79, 0, -0.08], [0, 3.32, 0], [-0.11, 0, 3.67]]}, {"site": "O1", "mean": -2.08, "tensor": [[-3.56, 0, 0.63], [0, -1.24, 0], [0.6, 0, -1.44]]}, {"site": "O2", "mean": -2.17, "tensor": [[-1.7, 0, -0.71], [0, -2.18, 0], [-0.6, 0, -2.65]]}, {"site": "O3", "mean": -2.13, "tensor": [[-2.26, 0.12, 0.16], [0.27, -2.26, 0.83], [0.11, 0.77, -1.87]]}], "infrared_active_frequencies_cm-1": [44, 81, 162, 183, 202, 250, 286, 297, 361, 396, 513, 714, 716, 744, 946], "permittivity_that_each_adds": [3.78, 1.06, 0.3, 0.23, 1.58, 0.27, 0.69, 0.2, 0.7, 0.92, 0.05, 0.35, 0.27, 0.1, 0.07], "other_optical_frequencies_cm-1": [85, 129, 133, 164, 229, 283, 293, 313, 355, 369, 404, 460, 743, 757, 810], "highest_polar_longitudinal_frequency_cm-1": 989}, "measured": ["Measured on Gd2Ge2O7 (phase not stated): refractive index 1.922."], "ground_state": {"method": "r²SCAN", "program": "dft", "energy_above_hull_meV_per_atom": 18, "magnetic_order": "antiferromagnetic"}, "notes_on_the_results": {"notes": ["Of the 10.6 that the ions add to the mean permittivity, 3.78 comes from the vibration at 44 cm⁻¹ (kinetic energy 86% O and 11% Gd), 1.58 from that at 202 cm⁻¹ (63% O and 28% Gd) and 1.06 from that at 81 cm⁻¹ (89% O). The polar vibrations' mean frequency, weighted by what each adds and taken over inverse squares, is 69 cm⁻¹.", "The lowest optical vibration's kinetic energy is 86% O and 11% Gd, and the highest one's 96% O.", "The structure's symmetry forbids piezoelectricity.", "For comparison, the crystal was relaxed again and calculated wholly in PBEsol. Its volume there is 0.8% smaller. That gives a mean electronic permittivity of 3.72 and no firm static one, with the lowest vibration at 25i cm⁻¹. That relaxation, and any run in PBEsol with phonons or Berry phases, count in this record's times, but not in its values.", "The remaining notes are on the crystal's structure and ground state.", "The crystal lies 18 meV per atom above another structure of this formula, one from OQMD in space group P4_12_12.", "Another structure of this formula, a measured one (COD 1528084) in space group P1, lies 11 meV per atom below the crystal."]}, "run_times": {"this_property": ["r²SCAN finite-difference Γ-point phonons with their ground state (11 atoms, 60 k-points, spin-polarised): 5.6 min on 16 vCPUs (AMD EPYC).", "r²SCAN single point with Berry-phase polarisation, 20 runs (11 atoms, 80 k-points, spin-polarised): 86 s to 2.2 min each on 4 vCPUs (AMD EPYC), summing to 40 min.", "HSE06 single point (11 atoms, 16 k-points, spin-polarised): 26 s on 16 vCPUs (AMD EPYC).", "HSE06 DFPT permittivity and Born charges with their ground state (11 atoms, 16 k-points, 96-point k-mesh for the field's response in a reduced basis, 128-point k-mesh for the sum of the electric susceptibility, 12-point k-mesh for the exact exchange in that response, spin-polarised): 19 min on 32 vCPUs (AMD EPYC).", "PBEsol single point, 2 runs (11 atoms, spin-polarised): 13 s (60 k-points) and 45 s (256 k-points) on 4 vCPUs (AMD EPYC).", "PBEsol relaxation (11 atoms, 60 k-points, spin-polarised, 5 steps): 24 s on 4 vCPUs (AMD EPYC).", "PBEsol single point with band energies (11 atoms, 256 k-points, bands at 129 k-points, spin-polarised): 22 s on 16 vCPUs (AMD EPYC).", "PBEsol single point with band energies (11 atoms, 256 k-points, bands at 14 k-points, spin-polarised): 40 s on 4 vCPUs (AMD EPYC).", "PBEsol DFPT Γ-point phonons, permittivity and Born charges with their ground state (11 atoms, 60 k-points, 240-point k-mesh for the field's response in a reduced basis, 720-point k-mesh for the sum of the electric susceptibility, spin-polarised): 6.6 min on 16 vCPUs (AMD EPYC).", "Together these used 17 vCPU-hours."]}}